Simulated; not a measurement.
{"formula": "CaSc4In5", "space_group": "P4/mmm", "property": "Bader charges", "method": {"name": "r²SCAN, with Bader's analysis of the density", "program": "our DFT code", "known_error": "In our tests on over 100 crystals, our DFT code's and VASP's mean charges of an element differed by 0.01 e in the median, and by about 0.3 e at most, in perchlorates, where our DFT code's match a calculation with all the electrons."}, "notes": ["A Bader charge is not an oxidation state: in a salt it's usually smaller, and in an alloy it also counts how the atoms share the space.", "Our own script averages the atoms' charges, and gives any maximum of the density on a bond between two like atoms of a non-metal or metalloid to those atoms.", "Electrons between the atoms, as in an electride, count as an atom's unless the density has a maximum there."], "caution": "The crystal's structure or ground state is in some doubt; see the notes after the results.", "values": {"mean_charges_e": {"Ca": 1.28, "Sc": 1.33, "In": -1.32}, "mean_basin_volumes_Å3": {"Ca": 15.3, "Sc": 13.6, "In": 33.0}}, "structure": {"cell": {"a": 3.592, "c": 18.159}, "sites": [["Ca", "1a", 0, 0, 0], ["Sc", "2g", 0, 0, 0.2121], ["Sc", "2g", 0, 0, 0.4044], ["In", "1d", 0.5, 0.5, 0.5], ["In", "2h", 0.5, 0.5, 0.1163], ["In", "2h", 0.5, 0.5, 0.3088]], "relaxed_in": "r²SCAN", "starting_structure": "a calculated one from the Alexandria database"}, "ground_state": {"method": "r²SCAN", "program": "our DFT code", "energy_above_hull_meV_per_atom": 45, "magnetic_order": "ferromagnetic", "kind_of_order_is_decided_in_this_method": false}, "notes_on_the_results": {"notes": ["The remaining notes are on the crystal's structure and ground state.", "The magnetic order is undecided, since the lowest states are too close to rank with confidence. DFT often gives a metal weak moments that the real one lacks, so this one's may not be real."]}, "run_times": {"this_property": ["Our DFT code, r²SCAN single point with Bader charges (10 atoms, 392 k-points, spin-polarised): 39 s on 16 vCPUs (AMD EPYC)."]}}